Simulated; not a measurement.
{"formula": "La5Al2Se2", "space_group": "Cmce", "property": "relaxed structure and formation energy", "method": {"name": "r²SCAN+rVV10", "program": "dft"}, "notes": ["A learned potential took the relaxation's first steps, and DFT finished it. No distortion of lower symmetry was looked for, except any that an order of spins or orbitals brings, so the crystal may be unstable against one.", "The hull is built from a list of measured and predicted phases of these elements, in the same method. Most of those were relaxed by a learned potential and then loosely by DFT, which in a few left the potential's cell as it was.", "The states at the Fermi level are averaged over about 0.1 eV.", "A label such as La1 counts that element's sites, in the structure's order.", "The formation energy is relative to double hcp La, fcc Al and trigonal Se.", "Our list of phases has no other structure of this formula, so none was compared."], "caution": "Some of these results are doubtful; see the notes after them.", "structure": {"cell": {"a": 15.641, "b": 8.113, "c": 8.21}, "sites": [["La", "4a", 0, 0, 0], ["La", "16g", 0.1438, 0.1728, 0.3347], ["Al", "8f", 0, 0.1158, 0.6147], ["Se", "8d", 0.1964, 0, 0]], "relaxed_in": "r²SCAN+rVV10", "before_relaxation": {"source": "a guess, made by putting other elements into a known structure and scaling its cell", "space_group": "Cmce", "cell": {"a": 15.851, "b": 8.154, "c": 8.141}, "sites": [["La", "4a", 0, 0, 0], ["La", "16g", 0.1353, 0.1728, 0.3311], ["Al", "8f", 0, 0.1168, 0.6137], ["Se", "8d", 0.2016, 0, 0]]}}, "values": {"formation_energy_eV_per_atom": -1.143, "energy_above_hull_meV_per_atom": 83, "cohesive_energy_eV_per_atom": 4.92, "band_gap_eV": 0.0, "states_at_fermi_level_per_eV_per_atom": 0.92, "unenhanced_sommerfeld_coefficient_mJ_per_K2_per_mol_of_atoms": 2.17, "density_g_per_cm3": 5.78, "volume_Å3_per_atom": 28.94, "magnetic_order": "ferromagnetic", "kind_of_order_is_decided_in_this_method": false, "net_moment_μB_per_formula_unit": 0.82, "dimensions_of_bonding": 3, "is_polar": false, "nearest_neighbours_Å": {"Al–Al": 2.66, "La–Se": 3.07}, "neighbours": {"La1": "2 Se at 3.07 Å, 4 Al (2 at 3.26 and 2 at 3.30 Å) and 8 La (4 at 3.73 and 4 at 3.82 Å)", "La2": "3 Se (1 at 3.09, 1 at 3.17 and 1 at 3.19 Å), 3 Al (1 at 3.25, 1 at 3.27 and 1 at 3.36 Å) and 4 La at 3.60 to 3.90 Å", "Al": "1 Al at 2.66 Å and 8 La at 3.25 to 3.36 Å", "Se": "7 La at 3.07 to 3.19 Å"}, "lowest_mixture_of_other_formulas": [{"formula": "LaSe", "space_group": "Fm-3m", "share_of_atoms": 0.444, "formation_energy_eV_per_atom": -2.274, "structure_is_from": "the Materials Project"}, {"formula": "LaAl", "space_group": "Cmcm", "share_of_atoms": 0.333, "formation_energy_eV_per_atom": -0.467, "structure_is_from": "the Materials Project"}, {"formula": "La3Al", "space_group": "P6_3/mmc", "share_of_atoms": 0.222, "formation_energy_eV_per_atom": -0.265, "structure_is_from": "the Materials Project"}], "energy_above_that_mixture_meV_per_atom": 83}, "notes_on_the_results": {"notes": ["Its moments are too faint for the states to be ranked, so the kind of order isn't decided.", "Through its 2 Se, La1 shares corners with 12 La (La–Se–La 75 to 142°). Through its 3 Se, La2 shares edges with 2 La, and corners with 14 La (La–Se–La 75 to 150°). That count leaves out Al.", "DFT often gives a metal weak moments that the real one lacks, so this one's may not be real."], "on_the_method": {"known_error": "On compounds with a large volume per atom in our tests, it missed measured formation enthalpies by 0.06 eV per atom and volumes by 1.7% on average. Its competing phases and elements may have used any of our builds. Put on one zero, their energies agreed within 0.13 meV per atom in nine of ten, but about one magnetic run in fifty ended in another state."}}, "run_times": {"relaxation_and_ground_state": ["The learned potential PET-MAD, first guess at the structure, which DFT may not use (18 atoms): 19 s on 4 vCPUs (Intel Xeon).", "r²SCAN+rVV10 single point (18 atoms, 16 k-points, spin-polarised): 58 s on 4 vCPUs (AMD EPYC).", "r²SCAN+rVV10 single point, 9 runs (18 atoms): from 8 s (72 k-points, light settings) to 70 s (200 k-points, spin-polarised) on 16 vCPUs, summing to 4.7 min.", "r²SCAN+rVV10 relaxation (18 atoms, 90 k-points, spin-polarised, 7 steps): 1.7 min on 16 vCPUs (AMD EPYC).", "r²SCAN+rVV10 single point with band energies (18 atoms, 200 k-points, bands at 100 k-points, spin-polarised): 1.9 min on 16 vCPUs (AMD EPYC).", "Together these used 2.3 vCPU-hours."]}}